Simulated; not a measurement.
{"formula": "C26H38N6S2", "space_group": "P-1", "property": "band gap under pressure", "method": {"name": "r²SCAN+rVV10, from cells of slightly less and more volume with the shape and atoms relaxed, at 0 K", "program": "dft", "known_error": "In our tests of r²SCAN on nine mostly stiff crystals without moments, the gap's dE/d ln V was on average 1.0 eV from the measured one and its dE/dP 7 meV per GPa, though a soft crystal's error per GPa can be many times that."}, "notes": ["Its molecules, chains or layers are only weakly bound to one another, so the modulus, and any slope per GPa, is rough.", "The remaining notes are on the crystal's structure and ground state.", "In a crystal of molecules, the gap in r²SCAN+rVV10 was typically 35 to 45% narrower than by G₀W₀ in our tests."], "caution": "Some of these results are doubtful; see the notes after them.", "structure": {"cell": {"a": 7.77, "b": 8.793, "c": 10.518, "alpha": 72.11, "beta": 76.43, "gamma": 67.06}, "sites": [["C", "2i", 0.0233, 0.3611, 0.1148], ["C", "2i", 0.034, 0.69, 0.381], ["C", "2i", 0.0549, 0.7666, 0.4716], ["C", "2i", 0.1012, 0.1512, 0.447], ["C", "2i", 0.1454, 0.3064, 0.6244], ["C", "2i", 0.188, 0.3955, 0.0168], ["C", "2i", 0.1884, 0.9135, 0.8812], ["C", "2i", 0.2026, 0.6056, 0.2896], ["C", "2i", 0.2753, 0.7912, 0.7885], ["C", "2i", 0.2793, 0.1468, 0.4541], ["C", "2i", 0.3013, 0.226, 0.5422], ["C", "2i", 0.3074, 0.605, 0.8586], ["C", "2i", 0.3063, 0.8187, 0.1053], ["H", "2i", 0.0068, 0.5788, 0.8007], ["H", "2i", 0.0634, 0.224, 0.157], ["H", "2i", 0.0568, 0.8985, 0.9387], ["H", "2i", 0.0863, 0.0876, 0.379], ["H", "2i", 0.1645, 0.3665, 0.6937], ["H", "2i", 0.1523, 0.0432, 0.8185], ["H", "2i", 0.1941, 0.7642, 0.4758], ["H", "2i", 0.1652, 0.6758, 0.0826], ["H", "2i", 0.1956, 0.4856, 0.2854], ["H", "2i", 0.184, 0.8344, 0.7103], ["H", "2i", 0.2282, 0.3215, 0.9402], ["H", "2i", 0.3103, 0.3513, 0.0703], ["H", "2i", 0.3319, 0.5779, 0.3296], ["H", "2i", 0.3484, 0.5297, 0.7828], ["H", "2i", 0.3892, 0.977, 0.9406], ["H", "2i", 0.3998, 0.0807, 0.3912], ["H", "2i", 0.4107, 0.8023, 0.7361], ["H", "2i", 0.4255, 0.5546, 0.9172], ["H", "2i", 0.4394, 0.2251, 0.548], ["N", "2i", 0.1442, 0.5773, 0.9527], ["N", "2i", 0.2145, 0.7069, 0.1511], ["N", "2i", 0.3088, 0.9007, 0.974], ["S", "2i", 0.4181, 0.8597, 0.2057]], "relaxed_in": "r²SCAN+rVV10", "starting_structure": "a measured one from the Crystallography Open Database"}, "values": {"gap_slope_with_pressure_meV_per_GPa": -72.6, "gap_slope_with_log_volume_eV": 0.84, "least_direct_gap_slope_with_log_volume_eV": 0.56, "hydrostatic_bulk_modulus_GPa": 11.6}, "ground_state": {"method": "r²SCAN+rVV10", "program": "dft", "energy_above_hull_meV_per_atom": 136, "band_gap_eV": 3.67, "magnetic_order": "none"}, "notes_on_the_results": {"notes": ["With 2% less and more volume (steps of 0.02 in ln V), and the shape and atoms relaxed, the pressure changes by +0.26 and −0.21 GPa, which is a bulk modulus of 11.6 GPa. Each 1% of volume changes a by 0.30%, b by 0.27% and c by 0.34%, and the angles too.", "The r²SCAN+rVV10 gap changes by −17 meV when squeezed and by +17 meV when stretched, so dE/d ln V is 0.84 eV and dE/dP is −72.6 meV per GPa.", "The least direct gap changes by −11 meV when squeezed and by +11 meV when stretched, so its dE/d ln V is 0.56 eV and its dE/dP is −47.8 meV per GPa.", "A slope of under 1 eV in the volume is within the method's error, so even its sign is unsure."]}, "run_times": {"this_property": ["r²SCAN+rVV10 relaxation in a fixed cell, 11 runs (72 atoms, 75 k-points): from 42 s (1 step) to 3.1 min (9 steps) on 16 vCPUs (Intel Xeon), summing to 20 min.", "r²SCAN+rVV10 single point with band energies, 3 runs (72 atoms, 18 k-points, bands at 23 k-points): 14 to 19 s each on 16 vCPUs (Intel Xeon), summing to 48 s.", "Together these used 5.5 vCPU-hours."]}}